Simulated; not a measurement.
{"series": "A free film of a compound in the phase wurtzite (P6₃mc) with (0001) faces, 10 layers of cations thick, in a 2×2 cell, at its crystal's own lattice, with 3 × (OH⁻ added on the polarisation's positive face and H⁺ added on its negative one) in the cell", "what_changes": "the compound", "about": "These values are gathered from the members' own records, and the series may have further members that aren't given here. A pair of members is compared in the methods that have both. The methods disagree on it if two put it in opposite orders, each by more than any stated margin, and it's otherwise too close to tell if one is within that margin. Signs are counted likewise. A percentage is null where the mean size is within the margin. Agreement between methods doesn't show that they're right.", "quantities": [{"quantity": "the mean surface energy of its two faces, against free H2O at 0 K, in J/m²", "methods_and_checks": ["Single points, in VASP unless another code is named, on r²SCAN+rVV10 structures that the learned potential PET-MAD searched, at 0 K with static nuclei. One-shot HSE06 is HSE06's energy and levels on r²SCAN+rVV10's orbitals, without self-consistency. It hasn't been checked against measurements. A search with twice the effort, from another seed, found a lower form, by over 0.02 J/m², in 3 of 34 films with an ending or moved ions that keep their phase. The largest gain was 0.09 J/m², or 8% of their mean surface energy. The records give the forms so found, but a film with no such start may have missed as much."], "members": [{"member": "AlN", "r²SCAN+rVV10": -0.018, "r²SCAN": -0.128, "PBEsol": -0.089, "LDA": -0.201, "one-shot HSE06": -0.014}, {"member": "GaN", "r²SCAN+rVV10": 0.321, "r²SCAN": 0.191, "PBEsol": 0.243, "LDA": 0.162, "one-shot HSE06": 0.295}], "agreement": {"margin": 0.02, "all methods": {"on_each_member's_sign": {"agree": 1, "disagree": 0, "too_close_to_tell": 1}, "on_each_pair's_order": {"agree": 1, "disagree": 0}}, "r²SCAN against r²SCAN+rVV10": {"on_each_member's_sign": {"agree": 1, "disagree": 0, "too_close_to_tell": 1}, "on_each_pair's_order": {"agree": 1, "disagree": 0}, "mean_difference": -0.12, "mean_absolute_difference_as_percent_of_the_mean_size": 70.8, "mean_absolute_difference_in_changes_between_members_as_percent_of_their_mean_size": 5.9}, "PBEsol against r²SCAN+rVV10": {"on_each_member's_sign": {"agree": 1, "disagree": 0, "too_close_to_tell": 1}, "on_each_pair's_order": {"agree": 1, "disagree": 0}, "mean_difference": -0.0745, "mean_absolute_difference_as_percent_of_the_mean_size": 44.0, "mean_absolute_difference_in_changes_between_members_as_percent_of_their_mean_size": 2.1}, "LDA against r²SCAN+rVV10": {"on_each_member's_sign": {"agree": 1, "disagree": 0, "too_close_to_tell": 1}, "on_each_pair's_order": {"agree": 1, "disagree": 0}, "mean_difference": -0.171, "mean_absolute_difference_as_percent_of_the_mean_size": 100.9, "mean_absolute_difference_in_changes_between_members_as_percent_of_their_mean_size": 7.1}, "one-shot HSE06 against r²SCAN+rVV10": {"on_each_member's_sign": {"agree": 1, "disagree": 0, "too_close_to_tell": 1}, "on_each_pair's_order": {"agree": 1, "disagree": 0}, "mean_difference": -0.011, "mean_absolute_difference_as_percent_of_the_mean_size": 8.8, "mean_absolute_difference_in_changes_between_members_as_percent_of_their_mean_size": 8.8}}}, {"quantity": "the film's energy over the compound's usual crystal, against free H2O at 0 K, in meV per cation", "methods_and_checks": ["Single points, in VASP unless another code is named, on r²SCAN+rVV10 structures that the learned potential PET-MAD searched, at 0 K with static nuclei. One-shot HSE06 is HSE06's energy and levels on r²SCAN+rVV10's orbitals, without self-consistency. It hasn't been checked against measurements. A search with twice the effort, from another seed, found a lower form, by over 0.02 J/m², in 3 of 34 films with an ending or moved ions that keep their phase. The largest gain was 0.09 J/m², or 8% of their mean surface energy. The records give the forms so found, but a film with no such start may have missed as much."], "members": [{"member": "AlN", "r²SCAN+rVV10": -1.9, "r²SCAN": -13.3, "PBEsol": -9.3, "LDA": -20.9, "one-shot HSE06": -1.5}, {"member": "GaN", "r²SCAN+rVV10": 35.2, "r²SCAN": 20.9, "PBEsol": 26.6, "LDA": 17.8, "one-shot HSE06": 32.3}], "agreement": {"margin": 3.0, "all methods": {"on_each_member's_sign": {"agree": 1, "disagree": 0, "too_close_to_tell": 1}, "on_each_pair's_order": {"agree": 1, "disagree": 0}}, "r²SCAN against r²SCAN+rVV10": {"on_each_member's_sign": {"agree": 1, "disagree": 0, "too_close_to_tell": 1}, "on_each_pair's_order": {"agree": 1, "disagree": 0}, "mean_difference": -12.9, "mean_absolute_difference_as_percent_of_the_mean_size": 69.3, "mean_absolute_difference_in_changes_between_members_as_percent_of_their_mean_size": 7.8}, "PBEsol against r²SCAN+rVV10": {"on_each_member's_sign": {"agree": 1, "disagree": 0, "too_close_to_tell": 1}, "on_each_pair's_order": {"agree": 1, "disagree": 0}, "mean_difference": -8.0, "mean_absolute_difference_as_percent_of_the_mean_size": 43.1, "mean_absolute_difference_in_changes_between_members_as_percent_of_their_mean_size": 3.2}, "LDA against r²SCAN+rVV10": {"on_each_member's_sign": {"agree": 1, "disagree": 0, "too_close_to_tell": 1}, "on_each_pair's_order": {"agree": 1, "disagree": 0}, "mean_difference": -18.2, "mean_absolute_difference_as_percent_of_the_mean_size": 98.1, "mean_absolute_difference_in_changes_between_members_as_percent_of_their_mean_size": 4.3}, "one-shot HSE06 against r²SCAN+rVV10": {"on_each_member's_sign": {"agree": 1, "disagree": 0, "too_close_to_tell": 1}, "on_each_pair's_order": {"agree": 1, "disagree": 0}, "mean_difference": -1.25, "mean_absolute_difference_as_percent_of_the_mean_size": 8.9, "mean_absolute_difference_in_changes_between_members_as_percent_of_their_mean_size": 8.9}}}, {"quantity": "the film's gap, in eV", "methods_and_checks": ["Single points, in VASP unless another code is named, on r²SCAN+rVV10 structures that the learned potential PET-MAD searched, at 0 K with static nuclei. One-shot HSE06 is HSE06's energy and levels on r²SCAN+rVV10's orbitals, without self-consistency. The crystals' ionisation energies in HSE06, one-shot or self-consistent, against 9 from photoemission on oxides and GaN: 7% off on average (our mark is 10%), and 3 are too large in size; the changes between them are 71% off (mark 50%), and 24 of 27 go the right way. This missed our marks. A search with twice the effort, from another seed, found a lower form, by over 0.02 J/m², in 3 of 34 films with an ending or moved ions that keep their phase. The largest gain was 0.09 J/m², or 8% of their mean surface energy. The records give the forms so found, but a film with no such start may have missed as much. With hydrogen on the faces, the levels depend on which of several nearly tied arrangements is lowest. In 33 of our first 94 watered films with several forms, those within 0.1 eV of each other differed by over 0.5 eV in the vacuum's step, and by up to 1.9 eV, or 30% of an ionisation energy. One-shot gaps are wider than self-consistent ones by 10% in TiO2, 32% in CeO2, and within 5% of them in our other compounds that had both."], "members": [{"member": "AlN", "r²SCAN+rVV10": 1.85, "one-shot HSE06": 2.46}, {"member": "GaN", "r²SCAN+rVV10": 2.02, "one-shot HSE06": 2.88}], "agreement": {"margin": 0.05, "one-shot HSE06 against r²SCAN+rVV10": {"on_each_member's_sign": {"agree": 2, "disagree": 0}, "on_each_pair's_order": {"agree": 1, "disagree": 0}, "mean_difference": 0.735, "mean_absolute_difference_as_percent_of_the_mean_size": 38.0, "mean_absolute_difference_in_changes_between_members_as_percent_of_their_mean_size": 147.1}}}, {"quantity": "the crystal's ionisation energy through the film's faces, as their mean, in eV", "methods_and_checks": ["Single points, in VASP unless another code is named, on r²SCAN+rVV10 structures that the learned potential PET-MAD searched, at 0 K with static nuclei. One-shot HSE06 is HSE06's energy and levels on r²SCAN+rVV10's orbitals, without self-consistency. The crystals' ionisation energies in HSE06, one-shot or self-consistent, against 9 from photoemission on oxides and GaN: 7% off on average (our mark is 10%), and 3 are too large in size; the changes between them are 71% off (mark 50%), and 24 of 27 go the right way. This missed our marks. A search with twice the effort, from another seed, found a lower form, by over 0.02 J/m², in 3 of 34 films with an ending or moved ions that keep their phase. The largest gain was 0.09 J/m², or 8% of their mean surface energy. The records give the forms so found, but a film with no such start may have missed as much. With hydrogen on the faces, the levels depend on which of several nearly tied arrangements is lowest. In 33 of our first 94 watered films with several forms, those within 0.1 eV of each other differed by over 0.5 eV in the vacuum's step, and by up to 1.9 eV, or 30% of an ionisation energy. One-shot gaps are wider than self-consistent ones by 10% in TiO2, 32% in CeO2, and within 5% of them in our other compounds that had both."], "members": [{"member": "AlN", "r²SCAN+rVV10": 5.06, "one-shot HSE06": 5.63}, {"member": "GaN", "r²SCAN+rVV10": 4.71, "one-shot HSE06": 5.26}], "agreement": {"margin": 0.05, "one-shot HSE06 against r²SCAN+rVV10": {"on_each_member's_sign": {"agree": 2, "disagree": 0}, "on_each_pair's_order": {"agree": 1, "disagree": 0}, "mean_difference": 0.56, "mean_absolute_difference_as_percent_of_the_mean_size": 11.5, "mean_absolute_difference_in_changes_between_members_as_percent_of_their_mean_size": 5.7}}}, {"quantity": "the energy of the change from the bare film, against free H2O at 0 K, in eV for each pair of charges", "methods_and_checks": ["Single points, in VASP unless another code is named, on r²SCAN+rVV10 structures that the learned potential PET-MAD searched, at 0 K with static nuclei. One-shot HSE06 is HSE06's energy and levels on r²SCAN+rVV10's orbitals, without self-consistency. It hasn't been checked against measurements. A search with twice the effort, from another seed, found a lower form, by over 0.02 J/m², in 3 of 34 films with an ending or moved ions that keep their phase. The largest gain was 0.09 J/m², or 8% of their mean surface energy. The records give the forms so found, but a film with no such start may have missed as much."], "members": [{"member": "AlN", "r²SCAN+rVV10": -5.78, "r²SCAN": -5.692, "PBEsol": -5.31, "LDA": -5.624}, {"member": "GaN", "r²SCAN+rVV10": -4.744, "r²SCAN": -4.628, "PBEsol": -4.236, "LDA": -4.556}], "agreement": {"margin": 0.03, "all methods": {"on_each_member's_sign": {"agree": 2, "disagree": 0}, "on_each_pair's_order": {"agree": 1, "disagree": 0}}, "r²SCAN against r²SCAN+rVV10": {"on_each_member's_sign": {"agree": 2, "disagree": 0}, "on_each_pair's_order": {"agree": 1, "disagree": 0}, "mean_difference": 0.102, "mean_absolute_difference_as_percent_of_the_mean_size": 1.9, "mean_absolute_difference_in_changes_between_members_as_percent_of_their_mean_size": 2.7}, "PBEsol against r²SCAN+rVV10": {"on_each_member's_sign": {"agree": 2, "disagree": 0}, "on_each_pair's_order": {"agree": 1, "disagree": 0}, "mean_difference": 0.489, "mean_absolute_difference_as_percent_of_the_mean_size": 9.3, "mean_absolute_difference_in_changes_between_members_as_percent_of_their_mean_size": 3.7}, "LDA against r²SCAN+rVV10": {"on_each_member's_sign": {"agree": 2, "disagree": 0}, "on_each_pair's_order": {"agree": 1, "disagree": 0}, "mean_difference": 0.172, "mean_absolute_difference_as_percent_of_the_mean_size": 3.3, "mean_absolute_difference_in_changes_between_members_as_percent_of_their_mean_size": 3.1}}}, {"quantity": "the mean surface stress, in N/m", "methods_and_checks": ["Single points, in VASP unless another code is named, on r²SCAN+rVV10 structures that the learned potential PET-MAD searched, at 0 K with static nuclei. One-shot HSE06 is HSE06's energy and levels on r²SCAN+rVV10's orbitals, without self-consistency. It hasn't been checked against measurements. A search with twice the effort, from another seed, found a lower form, by over 0.02 J/m², in 3 of 34 films with an ending or moved ions that keep their phase. The largest gain was 0.09 J/m², or 8% of their mean surface energy. The records give the forms so found, but a film with no such start may have missed as much."], "members": [{"member": "AlN", "r²SCAN+rVV10": 3.34}, {"member": "GaN", "r²SCAN+rVV10": 1.69}]}, {"quantity": "the vacuum's level beside the polarisation's negative face, over that beside its positive one, in eV", "methods_and_checks": ["Single points, in VASP unless another code is named, on r²SCAN+rVV10 structures that the learned potential PET-MAD searched, at 0 K with static nuclei. One-shot HSE06 is HSE06's energy and levels on r²SCAN+rVV10's orbitals, without self-consistency. It hasn't been checked against measurements. A search with twice the effort, from another seed, found a lower form, by over 0.02 J/m², in 3 of 34 films with an ending or moved ions that keep their phase. The largest gain was 0.09 J/m², or 8% of their mean surface energy. The records give the forms so found, but a film with no such start may have missed as much. With hydrogen on the faces, the levels depend on which of several nearly tied arrangements is lowest. In 33 of our first 94 watered films with several forms, those within 0.1 eV of each other differed by over 0.5 eV in the vacuum's step, and by up to 1.9 eV, or 30% of an ionisation energy."], "members": [{"member": "AlN", "r²SCAN+rVV10": -2.73, "r²SCAN": -2.74, "PBEsol": -2.64, "LDA": -2.62}, {"member": "GaN", "r²SCAN+rVV10": -1.24, "r²SCAN": -1.25, "PBEsol": -1.21, "LDA": -1.19}], "agreement": {"margin": 0.05, "all methods": {"on_each_member's_sign": {"agree": 2, "disagree": 0}, "on_each_pair's_order": {"agree": 1, "disagree": 0}}, "r²SCAN against r²SCAN+rVV10": {"on_each_member's_sign": {"agree": 2, "disagree": 0}, "on_each_pair's_order": {"agree": 1, "disagree": 0}, "mean_difference": -0.01, "mean_absolute_difference_as_percent_of_the_mean_size": 0.5, "mean_absolute_difference_in_changes_between_members_as_percent_of_their_mean_size": 0.0}, "PBEsol against r²SCAN+rVV10": {"on_each_member's_sign": {"agree": 2, "disagree": 0}, "on_each_pair's_order": {"agree": 1, "disagree": 0}, "mean_difference": 0.06, "mean_absolute_difference_as_percent_of_the_mean_size": 3.0, "mean_absolute_difference_in_changes_between_members_as_percent_of_their_mean_size": 4.0}, "LDA against r²SCAN+rVV10": {"on_each_member's_sign": {"agree": 2, "disagree": 0}, "on_each_pair's_order": {"agree": 1, "disagree": 0}, "mean_difference": 0.08, "mean_absolute_difference_as_percent_of_the_mean_size": 4.0, "mean_absolute_difference_in_changes_between_members_as_percent_of_their_mean_size": 4.0}}}, {"quantity": "the polar shift in the film's middle, as a percentage of the crystal's", "methods_and_checks": ["Single points, in VASP unless another code is named, on r²SCAN+rVV10 structures that the learned potential PET-MAD searched, at 0 K with static nuclei. One-shot HSE06 is HSE06's energy and levels on r²SCAN+rVV10's orbitals, without self-consistency. It hasn't been checked against measurements. A search with twice the effort, from another seed, found a lower form, by over 0.02 J/m², in 3 of 34 films with an ending or moved ions that keep their phase. The largest gain was 0.09 J/m², or 8% of their mean surface energy. The records give the forms so found, but a film with no such start may have missed as much. With hydrogen on the faces, the levels depend on which of several nearly tied arrangements is lowest. In 33 of our first 94 watered films with several forms, those within 0.1 eV of each other differed by over 0.5 eV in the vacuum's step, and by up to 1.9 eV, or 30% of an ionisation energy."], "members": [{"member": "AlN", "r²SCAN+rVV10": 105.0}, {"member": "GaN", "r²SCAN+rVV10": 101.0}]}]}